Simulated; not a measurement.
{"formula": "In2ZrBr6", "space_group": "P2_1/c", "property": "relaxed structure and formation energy", "method": {"name": "r²SCAN+rVV10", "program": "dft"}, "notes": ["The hull is built from a list of measured and predicted phases of these elements, in the same method. Most of those were relaxed by a learned potential and then loosely by DFT, which in a few left the potential's cell as it was.", "In our tests the cohesive energies of 22 transition metals missed by 0.4 eV per atom on average, and a compound carries its elements' errors in proportion.", "A label such as Br1 counts that element's sites, in the structure's order.", "The gap of a halide in r²SCAN+rVV10 is typically 25 to 35% too narrow, by our tests."], "values": {"formation_energy_eV_per_atom": -1.244, "energy_above_hull_meV_per_atom": 0, "cohesive_energy_eV_per_atom": 3.48, "band_gap_eV": 2.03, "gap_is_direct": false, "least_direct_gap_eV": 2.06, "density_g_per_cm3": 4.63, "volume_Å3_per_atom": 31.89, "magnetic_order": "none", "dimensions_of_bonding": 3, "is_polar": false, "nearest_neighbours_Å": {"Zr–Br": 2.63, "In–Br": 3.25}, "neighbours": {"In": "8 Br at 3.25 to 3.60 Å [1 more Br at 4.14 Å]", "Zr": "6 Br (4 at 2.63 and 2 at 2.64 Å) [ZrBr₆ octahedron]", "Br1": "1 Zr at 2.63 Å and 2 In at 3.25 and 3.28 Å", "Br2": "1 Zr at 2.63 Å and 3 In (1 at 3.43, 1 at 3.44 and 1 at 3.60 Å)", "Br3": "1 Zr at 2.64 Å and 3 In (1 at 3.29, 1 at 3.44 and 1 at 3.51 Å)"}, "lowest_mixture_of_other_formulas": [{"formula": "ZrBr4", "space_group": "P2/c", "share_of_atoms": 0.556, "formation_energy_eV_per_atom": -1.582, "structure_is_by_analogy": true}, {"formula": "InBr", "space_group": "Cmcm", "share_of_atoms": 0.444, "formation_energy_eV_per_atom": -0.741, "structure_is_from": "the Materials Project"}], "energy_above_that_mixture_meV_per_atom": -36}, "structure": {"cell": {"a": 7.332, "b": 7.541, "c": 12.64, "beta": 124.78}, "sites": [["In", "4e", 0.2726, 0.07, 0.7592], ["Zr", "2a", 0, 0, 0], ["Br", "4e", 0.1755, 0.0072, 0.2485], ["Br", "4e", 0.2318, 0.7136, 0.0342], ["Br", "4e", 0.3262, 0.2, 0.0364]], "relaxed_in": "r²SCAN+rVV10", "before_relaxation": {"source": "a calculated one from the Open Quantum Materials Database", "space_group": "P2_1/c", "cell": {"a": 7.412, "b": 8.502, "c": 12.457, "beta": 124.93}, "sites": [["In", "4e", 0.277, 0.1047, 0.7617], ["Zr", "2a", 0, 0, 0], ["Br", "4e", 0.1534, 0.026, 0.2511], ["Br", "4e", 0.2207, 0.7335, 0.0512], ["Br", "4e", 0.3434, 0.1639, 0.0447]]}}, "notes_on_the_results": {"notes": ["DFT reaches this structure both by itself and after a learned potential has taken the relaxation's first steps. No distortion of lower symmetry was looked for, except any that an order of spins or orbitals brings, so the crystal may be unstable against one.", "Through its 8 Br, In shares a face with 1 Zr, edges with 4 In and 2 Zr, and corners with 6 In and 1 Zr. Through its 6 Br, Zr shares faces with 2 In, edges with 4 In, and corners with 2 In.", "The formation energy is relative to fcc In, ω-Zr (lower in r²SCAN+rVV10 than its usual form) and solid Br₂.", "Another structure of this formula, one from the Materials Project in space group P4/mnc, lies 5 meV per atom above the crystal, which counts as a tie, and its volume is about 2% smaller.", "No moments survive from a start with parallel spins.", "The band gap is indirect, from a point near k = (0, 0.25, 0) to Γ. At their nearest, the two edges' k-points lie 0.21 Å⁻¹ apart. The least direct gap lies at Γ. Here k is in the reciprocal axes of the conventional cell."], "on_the_method": {"known_error": "On compounds with a large volume per atom in our tests, it missed measured formation enthalpies by 0.06 eV per atom and volumes by 1.7% on average. Its competing phases and elements may have used any of our builds. Put on one zero, their energies agreed within 0.13 meV per atom in nine of ten, but about one magnetic run in fifty ended in another state."}}, "run_times": {"relaxation_and_ground_state": ["The learned potential PET-MAD, first guess at the structure, which DFT may not use (18 atoms): 10 s on 4 vCPUs (Intel Xeon).", "r²SCAN+rVV10 single point, 2 runs (18 atoms, spin-polarised): 6 s (24 k-points) and 6 s (3×3×3 k-mesh) on 16 vCPUs (AMD EPYC).", "r²SCAN+rVV10 relaxation, 4 runs (18 atoms): from 9 s (12 k-points, 5 steps) to 28 s (24 k-points, 7 steps) on 16 vCPUs (Intel Xeon), summing to 68 s.", "r²SCAN+rVV10 single point with band energies, 2 runs (18 atoms, 24 k-points): 10 s (bands at 53 k-points) and 10 s (bands at 14 k-points) on 16 vCPUs (Intel Xeon).", "Together these used 27 vCPU-minutes."]}}